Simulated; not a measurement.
{"series": "added I, on bare Al(100)", "what_changes": "the coverage", "about": "These values are gathered from the members' own records, and the series may have further members that aren't given here. A pair of members is compared in the methods that have both. The methods disagree on it if two put it in opposite orders, each by more than any stated margin, and it's otherwise too close to tell if one is within that margin. Signs are counted likewise. A percentage is null where the mean size is within the margin. Agreement between methods doesn't show that they're right.", "quantities": [{"quantity": "the mean energy of 1/2 I₂(g) → I(surface), in eV", "methods_and_checks": ["r²SCAN+rVV10, on the lowest structures that a search on learned potentials and DFT's relaxations found. A mean or a change counts from the starting surface. RPBE and rev-vdW-DF2 are single points on the r²SCAN+rVV10 structures and lattice, and of those only rev-vdW-DF2 has dispersion. The cell keeps the untreated lattice, so a modified layer can be strained. Energies have no zero-point, thermal or spin–orbit terms, and none is a barrier. Against measurements, r²SCAN+rVV10 overbound atoms on metals by a mean 12% of their bonds (28% for halogens), where RPBE erred by 5%, and its shifts of levels were off by 38%. Both missed our marks."], "members": [{"member": "0.8 per nm², or 1/16 for each (1×1) cell of the unreconstructed face", "note": "The added atoms lie on the surface, and break none of its back bonds.", "r²SCAN+rVV10": -1.43, "RPBE": -0.99, "rev-vdW-DF2": -1.35}, {"member": "3.1 per nm², or 1/4 for each (1×1) cell of the unreconstructed face", "note": "Back bonds broken in the cell: 13. Added atoms that lie beneath a neighbour: 0. Atoms other than H, N, O, S and halogens that lie over 1.2 Å from the starting places that they best match: 2 Al (up to 4.8 Å; 2 lifted by over 1.5 Å, and at most 1.6). New bonds among the surface's own atoms: 6 Al–Al.", "r²SCAN+rVV10": -1.58, "RPBE": -1.13, "rev-vdW-DF2": -1.42}, {"member": "6.3 per nm², or 1/2 for each (1×1) cell of the unreconstructed face", "note": "Back bonds broken in the cell: 28. Added atoms that lie beneath a neighbour: 0. Atoms other than H, N, O, S and halogens that lie over 1.2 Å from the starting places that they best match: 4 Al (up to 4.6 Å; 4 lifted by over 1.5 Å, and at most 1.6). New bonds among the surface's own atoms: 14 Al–Al.", "r²SCAN+rVV10": -1.59, "RPBE": -1.08, "rev-vdW-DF2": -1.49}, {"member": "9.4 per nm², or 3/4 for each (1×1) cell of the unreconstructed face", "note": "Back bonds broken in the cell: 38. Added atoms that lie beneath a neighbour: 0. Atoms other than H, N, O, S and halogens that lie over 1.2 Å from the starting places that they best match: 6 Al (up to 6.1 Å; 6 lifted by over 1.5 Å, and at most 4.3). New bonds among the surface's own atoms: 8 Al–Al.", "r²SCAN+rVV10": -1.45, "RPBE": -0.95, "rev-vdW-DF2": -1.35}, {"member": "12.6 per nm², or 1 for each (1×1) cell of the unreconstructed face", "note": "Back bonds broken in the cell: 35. Added atoms that lie beneath a neighbour: 5. Atoms other than H, N, O, S and halogens that lie over 1.2 Å from the starting places that they best match: 5 Al (up to 8.0 Å; 5 lifted by over 1.5 Å, and at most 7.6). New bonds among the surface's own atoms: 3 Al–Al. Its own record lists a doubt.", "r²SCAN+rVV10": -1.42, "RPBE": -0.98, "rev-vdW-DF2": -1.32}], "agreement": {"margin": 0.03, "all methods": {"on_each_member's_sign": {"agree": 5, "disagree": 0}, "on_each_pair's_order": {"agree": 6, "disagree": 1, "too_close_to_tell": 3}}, "RPBE against r²SCAN+rVV10": {"on_each_member's_sign": {"agree": 5, "disagree": 0}, "on_each_pair's_order": {"agree": 6, "disagree": 0, "too_close_to_tell": 4}, "mean_difference": 0.468, "mean_absolute_difference_as_percent_of_the_mean_size": 31.3, "mean_absolute_difference_in_changes_between_members_as_percent_of_their_mean_size": 40.8}, "rev-vdW-DF2 against r²SCAN+rVV10": {"on_each_member's_sign": {"agree": 5, "disagree": 0}, "on_each_pair's_order": {"agree": 6, "disagree": 0, "too_close_to_tell": 4}, "mean_difference": 0.108, "mean_absolute_difference_as_percent_of_the_mean_size": 7.2, "mean_absolute_difference_in_changes_between_members_as_percent_of_their_mean_size": 32.7}}}, {"quantity": "the change of the work function, in eV", "methods_and_checks": [{"for": ["0.8 per nm², or 1/16 for each (1×1) cell of the unreconstructed face"], "about": "r²SCAN+rVV10, on the lowest structures that a search on learned potentials and DFT's relaxations found. A mean or a change counts from the starting surface. RPBE and rev-vdW-DF2 are single points on the r²SCAN+rVV10 structures and lattice, and of those only rev-vdW-DF2 has dispersion. The cell keeps the untreated lattice, so a modified layer can be strained. Energies have no zero-point, thermal or spin–orbit terms, and none is a barrier. Against measurements, r²SCAN+rVV10 overbound atoms on metals by a mean 12% of their bonds (28% for halogens), where RPBE erred by 5%, and its shifts of levels were off by 38%. Both missed our marks."}, {"for": ["3.1 per nm², or 1/4 for each (1×1) cell of the unreconstructed face", "6.3 per nm², or 1/2 for each (1×1) cell of the unreconstructed face", "9.4 per nm², or 3/4 for each (1×1) cell of the unreconstructed face", "12.6 per nm², or 1 for each (1×1) cell of the unreconstructed face"], "about": "r²SCAN+rVV10, on the lowest structures that a search on learned potentials and DFT's relaxations found. A mean or a change counts from the starting surface. RPBE and rev-vdW-DF2 are single points on the r²SCAN+rVV10 structures and lattice, and of those only rev-vdW-DF2 has dispersion. The cell keeps the untreated lattice, so a modified layer can be strained. Energies have no zero-point, thermal or spin–orbit terms, and none is a barrier. Against measurements, r²SCAN+rVV10 overbound atoms on metals by a mean 12% of their bonds (28% for halogens), where RPBE erred by 5%, and its shifts of levels were off by 38%. Both missed our marks. A rebuilt layer's shift of levels depends on the structure that its search ended in, which all the methods share. In 76 such layers a second search moved it by a mean 22% (0.24 eV) in r²SCAN+rVV10, and by up to 2 eV, with a change of sign. It moved 78 plain overlayers' shifts by a mean 4%, and seven of those by 0.05 to 0.5 eV."}], "members": [{"member": "0.8 per nm², or 1/16 for each (1×1) cell of the unreconstructed face", "r²SCAN+rVV10": 0.03, "RPBE": 0.04, "rev-vdW-DF2": 0.06}, {"member": "3.1 per nm², or 1/4 for each (1×1) cell of the unreconstructed face", "r²SCAN+rVV10": 0.46, "RPBE": 0.47, "rev-vdW-DF2": 0.48}, {"member": "6.3 per nm², or 1/2 for each (1×1) cell of the unreconstructed face", "r²SCAN+rVV10": 0.81, "RPBE": 0.77, "rev-vdW-DF2": 0.8}, {"member": "9.4 per nm², or 3/4 for each (1×1) cell of the unreconstructed face", "r²SCAN+rVV10": 0.67, "RPBE": 0.67, "rev-vdW-DF2": 0.71}, {"member": "12.6 per nm², or 1 for each (1×1) cell of the unreconstructed face", "note": "Its own record lists a doubt.", "r²SCAN+rVV10": 0.66, "RPBE": 0.65, "rev-vdW-DF2": 0.68}], "agreement": {"margin": 0.03, "all methods": {"on_each_member's_sign": {"agree": 4, "disagree": 0, "too_close_to_tell": 1}, "on_each_pair's_order": {"agree": 9, "disagree": 0, "too_close_to_tell": 1}}, "RPBE against r²SCAN+rVV10": {"on_each_member's_sign": {"agree": 4, "disagree": 0, "too_close_to_tell": 1}, "on_each_pair's_order": {"agree": 9, "disagree": 0, "too_close_to_tell": 1}, "mean_difference": -0.006, "mean_absolute_difference_as_percent_of_the_mean_size": 2.7, "mean_absolute_difference_in_changes_between_members_as_percent_of_their_mean_size": 6.8}, "rev-vdW-DF2 against r²SCAN+rVV10": {"on_each_member's_sign": {"agree": 4, "disagree": 0, "too_close_to_tell": 1}, "on_each_pair's_order": {"agree": 9, "disagree": 0, "too_close_to_tell": 1}, "mean_difference": 0.02, "mean_absolute_difference_as_percent_of_the_mean_size": 4.6, "mean_absolute_difference_in_changes_between_members_as_percent_of_their_mean_size": 6.2}}}, {"quantity": "the energy to take off AlI(g), in eV", "methods_and_checks": ["r²SCAN+rVV10. Each value is one local removal from the lowest structure that a search found, with ligands from within 5 Å. What stays behind was only relaxed, so a value is an upper bound, and can jump by several eV between members with the atom that was within reach and how well its hole heals. All the methods share those structures, so their agreement doesn't make such a jump a trend in etching. None has been checked against a measurement. RPBE and rev-vdW-DF2 are single points on the r²SCAN+rVV10 structures and lattice, and of those only rev-vdW-DF2 has dispersion. The cell keeps the untreated lattice, so a modified layer can be strained. Energies have no zero-point, thermal or spin–orbit terms, and none is a barrier."], "members": [{"member": "0.8 per nm², or 1/16 for each (1×1) cell of the unreconstructed face", "note": "Bonds cut: 7 Al–Al and 1 Al–I. It had 1 of its 1 ligand already.", "r²SCAN+rVV10": 2.66, "RPBE": 1.73, "rev-vdW-DF2": 2.17}, {"member": "3.1 per nm², or 1/4 for each (1×1) cell of the unreconstructed face", "note": "Bonds cut: 4 Al–Al. It had 1 of its 1 ligand already.", "r²SCAN+rVV10": 2.46, "RPBE": 1.56, "rev-vdW-DF2": 1.95}, {"member": "6.3 per nm², or 1/2 for each (1×1) cell of the unreconstructed face", "note": "Bonds cut: 5 Al–Al. It had 1 of its 1 ligand already.", "r²SCAN+rVV10": 2.61, "RPBE": 1.47, "rev-vdW-DF2": 2.1}, {"member": "9.4 per nm², or 3/4 for each (1×1) cell of the unreconstructed face", "note": "Bonds cut: 2 Al–I and 1 Al–Al. It had 1 of its 1 ligand already.", "r²SCAN+rVV10": 2.32, "RPBE": 1.33, "rev-vdW-DF2": 1.85}, {"member": "12.6 per nm², or 1 for each (1×1) cell of the unreconstructed face", "note": "Bonds cut: 1 Al–Al and 2 Al–I. It had 1 of its 1 ligand already. Its own record lists a doubt.", "r²SCAN+rVV10": 2.36, "RPBE": 1.94, "rev-vdW-DF2": 2.01}], "agreement": {"margin": 0.03, "all methods": {"on_each_member's_sign": {"agree": 5, "disagree": 0}, "on_each_pair's_order": {"agree": 6, "disagree": 4}}, "RPBE against r²SCAN+rVV10": {"on_each_member's_sign": {"agree": 5, "disagree": 0}, "on_each_pair's_order": {"agree": 6, "disagree": 4}, "mean_difference": -0.876, "mean_absolute_difference_as_percent_of_the_mean_size": 35.3, "mean_absolute_difference_in_changes_between_members_as_percent_of_their_mean_size": 164.5}, "rev-vdW-DF2 against r²SCAN+rVV10": {"on_each_member's_sign": {"agree": 5, "disagree": 0}, "on_each_pair's_order": {"agree": 9, "disagree": 1}, "mean_difference": -0.466, "mean_absolute_difference_as_percent_of_the_mean_size": 18.8, "mean_absolute_difference_in_changes_between_members_as_percent_of_their_mean_size": 38.7}}}, {"quantity": "the energy to take off AlI₃(g), in eV", "methods_and_checks": ["r²SCAN+rVV10. Each value is one local removal from the lowest structure that a search found, with ligands from within 5 Å. What stays behind was only relaxed, so a value is an upper bound, and can jump by several eV between members with the atom that was within reach and how well its hole heals. All the methods share those structures, so their agreement doesn't make such a jump a trend in etching. None has been checked against a measurement. RPBE and rev-vdW-DF2 are single points on the r²SCAN+rVV10 structures and lattice, and of those only rev-vdW-DF2 has dispersion. The cell keeps the untreated lattice, so a modified layer can be strained. Energies have no zero-point, thermal or spin–orbit terms, and none is a barrier."], "members": [{"member": "3.1 per nm², or 1/4 for each (1×1) cell of the unreconstructed face", "note": "Bonds cut: 4 Al–Al and 4 Al–I. It had 1 of its 3 ligands, and took 2 from other atoms. With the rest in its lowest known form it would be 2.05 eV in r²SCAN+rVV10.", "r²SCAN+rVV10": 2.21, "RPBE": 0.84, "rev-vdW-DF2": 1.89}, {"member": "6.3 per nm², or 1/2 for each (1×1) cell of the unreconstructed face", "note": "Bonds cut: 5 Al–Al and 3 Al–I. It had 1 of its 3 ligands, and took 2 from other atoms.", "r²SCAN+rVV10": 2.6, "RPBE": 0.99, "rev-vdW-DF2": 2.41}, {"member": "9.4 per nm², or 3/4 for each (1×1) cell of the unreconstructed face", "note": "Bonds cut: 1 Al–Al and 1 Al–I. It had 3 of its 3 ligands already.", "r²SCAN+rVV10": 1.73, "RPBE": 0.19, "rev-vdW-DF2": 1.59}, {"member": "12.6 per nm², or 1 for each (1×1) cell of the unreconstructed face", "note": "Bonds cut: 3 Al–I. It had 3 of its 3 ligands, but by the net change it left 1 of those behind, and took 1 from other atoms. Its own record lists a doubt.", "r²SCAN+rVV10": 1.02, "RPBE": -0.03, "rev-vdW-DF2": 0.93}], "agreement": {"margin": 0.03, "all methods": {"on_each_member's_sign": {"agree": 3, "disagree": 0, "too_close_to_tell": 1}, "on_each_pair's_order": {"agree": 6, "disagree": 0}}, "RPBE against r²SCAN+rVV10": {"on_each_member's_sign": {"agree": 3, "disagree": 0, "too_close_to_tell": 1}, "on_each_pair's_order": {"agree": 6, "disagree": 0}, "mean_difference": -1.39, "mean_absolute_difference_as_percent_of_the_mean_size": 73.7, "mean_absolute_difference_in_changes_between_members_as_percent_of_their_mean_size": 35.4}, "rev-vdW-DF2 against r²SCAN+rVV10": {"on_each_member's_sign": {"agree": 4, "disagree": 0}, "on_each_pair's_order": {"agree": 6, "disagree": 0}, "mean_difference": -0.185, "mean_absolute_difference_as_percent_of_the_mean_size": 9.8, "mean_absolute_difference_in_changes_between_members_as_percent_of_their_mean_size": 14.2}}}, {"quantity": "the energy to take off AlI₂(g), in eV", "methods_and_checks": ["r²SCAN+rVV10. Each value is one local removal from the lowest structure that a search found, with ligands from within 5 Å. What stays behind was only relaxed, so a value is an upper bound, and can jump by several eV between members with the atom that was within reach and how well its hole heals. All the methods share those structures, so their agreement doesn't make such a jump a trend in etching. None has been checked against a measurement. RPBE and rev-vdW-DF2 are single points on the r²SCAN+rVV10 structures and lattice, and of those only rev-vdW-DF2 has dispersion. The cell keeps the untreated lattice, so a modified layer can be strained. Energies have no zero-point, thermal or spin–orbit terms, and none is a barrier."], "members": [{"member": "9.4 per nm², or 3/4 for each (1×1) cell of the unreconstructed face", "note": "Bonds cut: 1 Al–I and 1 Al–Al. It had 2 of its 2 ligands already.", "r²SCAN+rVV10": 2.52, "RPBE": 1.17, "rev-vdW-DF2": 2.27}, {"member": "12.6 per nm², or 1 for each (1×1) cell of the unreconstructed face", "note": "Bonds cut: 2 Al–I. It had 2 of its 2 ligands already. Its own record lists a doubt.", "r²SCAN+rVV10": 2.42, "RPBE": 1.2, "rev-vdW-DF2": 2.32}], "agreement": {"margin": 0.03, "all methods": {"on_each_member's_sign": {"agree": 2, "disagree": 0}, "on_each_pair's_order": {"agree": 0, "disagree": 1}}, "RPBE against r²SCAN+rVV10": {"on_each_member's_sign": {"agree": 2, "disagree": 0}, "on_each_pair's_order": {"agree": 0, "disagree": 0, "too_close_to_tell": 1}, "mean_difference": -1.29, "mean_absolute_difference_as_percent_of_the_mean_size": 52.0, "mean_absolute_difference_in_changes_between_members_as_percent_of_their_mean_size": 130.0}, "rev-vdW-DF2 against r²SCAN+rVV10": {"on_each_member's_sign": {"agree": 2, "disagree": 0}, "on_each_pair's_order": {"agree": 0, "disagree": 1}, "mean_difference": -0.175, "mean_absolute_difference_as_percent_of_the_mean_size": 7.1, "mean_absolute_difference_in_changes_between_members_as_percent_of_their_mean_size": 150.0}}}]}